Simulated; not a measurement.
{"formula": "CdMnGeCl6", "space_group": "P4_2nm", "property": "orbital make-up of the electronic states", "method": {"name": "r²SCAN+U+rVV10 (U = 1.7 eV on Mn), with Löwdin's projections of the states", "program": "our DFT code", "known_error": "In our tests on eleven compounds of Cr to Ni, VASP's U, which acts on other orbitals than our DFT code's, gave the d states 1 to 9 points more of the valence edge, in one made the lowest empty state another band's, and moved the d states' centre up by up to 0.4 eV and the anion's p down by up to 0.6 in the five where those were compared, while another choice of orbitals often changes a share by 10 to 60% of itself."}, "notes": ["Our DFT code projects the states on free atoms' orbitals, made orthogonal by Löwdin's method, and our own script averages over energy, so counts and shares are approximate.", "A shell's centre is the mean energy of the middle 80% of its filled states, over all its element's atoms, and its marks are the means around their 10% and 90% points. Its count includes its share of the bonds, so a formally empty shell has one too.", "In our tests against measurement (in arXiv:1505.05245 and arXiv:2007.11150), r²SCAN put the d states of Zn and Cd 1.6 to 3.2 eV too high.", "Energies are from the valence-band top, and states are counted down to −12 eV, or −17 for Cd 4d, Ge 4s, Ge 4p and Cl 3p. A shell may have gaps between its marks, so its centre is a mean and needn't be a level. Weight in a distant band can pull a mark far out, and the centre too.", "The U lowers the filled states of the shell that it acts on and raises the empty ones, so these figures depend on its size.", "The shares of the highest filled and the lowest empty state are means over any states that are degenerate with them. Those within 0.3 eV can differ, since a flatter band nearby can outweigh that state.", "The remaining notes are on the crystal's structure and ground state.", "In our tests on five chlorides and bromides, the gap in r²SCAN with a U was up to 1.5 eV too narrow.", "r²SCAN+U+rVV10 can choose the wrong magnetic order, or give one to a crystal that really has none."], "caution": "Some of these results are doubtful; see the notes after them.", "structure": {"cell": {"a": 6.134, "c": 11.694}, "sites": [["Cd", "2a", 0, 0, 0], ["Mn", "2a", 0, 0, 0.3339], ["Ge", "2a", 0, 0, 0.667], ["Cl", "4c", 0.1937, 0.1937, 0.1718], ["Cl", "4c", 0.1961, 0.1961, 0.4941], ["Cl", "4c", 0.2056, 0.2056, 0.8358]], "relaxed_in": "r²SCAN+U+rVV10 (U = 1.7 eV on Mn)", "starting_structure": "a calculated one from the Alexandria database"}, "values": {"filled_shells": {"Cd 4d": {"electrons_per_atom": 10.0, "centre_eV": -7.63, "lower_mark_eV": -7.9, "upper_mark_eV": -7.0}, "Mn 3d": {"electrons_per_atom": 5.2, "centre_eV": -3.13, "lower_mark_eV": -4.4, "upper_mark_eV": -1.1}, "Ge 4s": {"electrons_per_atom": 2.0, "centre_eV": -5.62, "lower_mark_eV": -9.4, "upper_mark_eV": -0.2}, "Ge 4p": {"electrons_per_atom": 1.5, "centre_eV": null, "lower_mark_eV": null, "upper_mark_eV": -2.4}, "Cl 3p": {"electrons_per_atom": 5.6, "centre_eV": -2.6, "lower_mark_eV": -4.7, "upper_mark_eV": -1.2}}, "shares_within_0.3_eV_of_the_valence_band_top_percent": {"Cl 3p": 66, "Ge 4s": 24, "Mn 3d": 7, "the rest": 2}, "shares_within_0.3_eV_of_the_conduction_band_bottom_percent": {"Ge 4p": 27, "Mn 3d": 13, "Cl 3p": 13, "the rest": 46}, "shares_of_the_highest_filled_state_percent": {"Cl 3p": 66, "Ge 4s": 23, "Mn 3d": 8, "Cd 4d": 1, "the rest": 2}, "shares_of_the_lowest_empty_state_percent": {"Ge 4p": 32, "Cl 3p": 12, "Mn 3d": 10, "the rest": 47}}, "ground_state": {"method": "r²SCAN+U+rVV10", "program": "our DFT code", "energy_above_hull_meV_per_atom": 48, "magnetic_order": "antiferromagnetic"}, "notes_on_the_results": {"notes": ["Part of Ge 4p lies far down, among the s bands, which pull its lower mark down to −15.0 eV, and can pull its centre too, which comes out at −5.42 eV, so neither is given as a value.", "The rest of the states lies in shells that aren't named, such as most elements' outer s, or in no orbital, as between the atoms. At the conduction-band bottom it is so large that the named shells are a poor description. Most metals' empty p shells aren't projected on, so their neighbours' counts and shares take in part of that weight."]}, "run_times": {"this_property": ["Our DFT code, r²SCAN+U+rVV10 single point with density of states (36 atoms, 36 k-points, 225-point k-mesh for the density of states, spin-polarised): 9.8 min on 16 vCPUs (Intel Xeon)."]}}